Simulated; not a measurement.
{"material": "amorphous InGaZnO₄", "defect": "Os in place of In", "method": "These results are calculated by density functional theory, in the hybrid HSE06 unless a key names another functional. The film is modelled by 6 periodic cells, with no surface, which were chosen from 8 for a low energy and a wide gap. First the learned potential PET-MAD-S 1.6 quenched them from the melt at about 60 K/ps, with springs to keep hot anions from pairing. r²SCAN then aged each by keeping whichever of over 100 local disturbances lowered it, and r²SCAN+rVV10 relaxed it to zero stress. Plain r²SCAN then relaxed its atoms once more. Each site is a random In atom of a cell. The film only relaxes about the defect, and isn't melted or annealed with it, so an impurity that was there during growth may be bonded otherwise. Our plane-wave PAW DFT code relaxed each charge at fixed volume and spin, first in r²SCAN (500 eV) from distorted starts and from the neighbouring charges' structures, and then in HSE06 (450 eV) from the best of those, at the k-point (¼, ¼, ¼), with Γ too for the band edges. Spin–orbit coupling and zero-point motion are left out. Charged cells have Kumagai and Oba's correction, and vertical levels that of Gake et al., both in our own code, with the film's dielectric constants from perturbation theory in r²SCAN, at Γ in one to three of its cells.", "known_error": "In our tests, mostly on vacancies, H and main-group guests in oxides and nitrides, a site's thermodynamic level in HSE06 moved by 0.05 eV in VASP at the same structures (root mean square), by 0.2 in a cell four times as large, and by 0.2 with 60% more starts, which moved a mean of six sites by 0.1. Most hardly moved, and a few by 1 eV or more. Those starts moved HSE06's vertical levels by 0.4 eV, and formation energies in both HSE06 and r²SCAN by 0.2, apart from two sites in Si₃N₄. Where we compared them, HSE06's gaps of such cells lay from about 1.5 eV under measured ones (SiO₂ and AlN) to about 1 over (Nb₂O₅), so whether a level near an edge is in a real film's gap isn't settled.", "check_against_measurements": "In HSE06, eleven vertical levels in amorphous oxides were 0.9 eV from measured absorption, photoemission and detrapping energies (root mean square), which misses our bar of 0.6, though an absorption also has the attraction that these leave out. The error in a change was 1.2 eV, against 2.1 for predicting none. HSE06's thermodynamic levels in two silicate glasses failed against redox potentials in melts: under 80% of pairs were in order, and changes were worse than predicting none. A melt compensates each charge and these cells don't, and the errors follow the defect's charge, by about 1 eV for each unit.", "definitions": "A level is the Fermi level at which two relaxed charges are equal in energy, whatever barrier lies between them. A vertical level keeps the atoms of its first charge, and has no attraction between electron and hole. Each method's edges are its own highest filled and lowest empty levels of the same cell with nothing added. They can be tail states, and they and the film's own traps can lie on the miscoordinated atoms that a fast quench leaves. U is the level at which a charge gains an electron less that at which it loses one. It is given only at sites where every carrier is on or beside the defect, and the spin on the Os changes in both steps with no bond between anions made or broken, so its mean needn't be the difference of the mean levels. A carrier counts as spread if under about half of it lies in a sphere of 15 atoms' volume. So small a cell can't hold a shallow, hydrogen-like state. A state with no unpaired electron is spin-restricted. Each method has its own state of each charge, which is the lowest that it found, except that one with a spread carrier has to be 0.7 eV lower to count, and one with a carrier trapped elsewhere 0.5 eV. Charges that weren't tried can be lower, as the film itself can trap further carriers. A bond is any contact within 0.45 Å of the covalent radii's sum that no third atom bridges at over 80°. Formation energies have the Fermi level at the method's own valence edge, and exchange atoms with hcp Os and tetragonal In. They leave out what the glass itself gained, where undoing the defect shows a gain. If the Os held all the change, its formal valence would be the charge plus 3. An atom's spin or share is that in its Voronoi cell.", "charges_tried": ["+3", "+2", "+1", "0", "−1"], "site": "5 of 6", "place_angstrom": [8.59, 1.82, 3.44], "bonds_of_the_In_that_was_there_in_r2scan": "O at 2.07, O at 2.07, O at 2.08, O at 2.25, O at 2.30, O at 2.33 Å", "the_host_cells_atoms_by_number_of_bonds_in_r2scan": {"Ga": {"4": 8, "5": 6, "6": 1}, "In": {"5": 9, "6": 6}, "O": {"3": 26, "4": 33, "5": 1}, "Zn": {"4": 9, "5": 6}}, "structure_before_relaxing_made_from_the_r2scan_host": {"lattice_angstrom": [[10.6, -0.059, 0.395], [-0.066, 11.175, 0.141], [0.393, 0.138, 10.858]], "positions_angstrom": {"Ga1": [1.38, 1.58, 4.5], "Ga2": [7.53, 7.0, 7.79], "Ga3": [9.62, 3.79, 11.62], "Ga4": [6.83, 8.03, 1.94], "Ga5": [9.24, 5.79, 5.77], "Ga6": [1.79, 3.6, 10.09], "Ga7": [7.7, 9.01, 9.91], "Ga8": [8.9, 9.95, 2.84], "Ga9": [10.63, 9.94, 10.48], "Ga10": [6.16, 10.02, 4.34], "Ga11": [10.18, 0.3, 7.82], "Ga12": [4.55, 5.73, 8.02], "Ga13": [0.6, 0.94, 1.08], "Ga14": [3.79, 7.86, 2.95], "Ga15": [2.96, 10.73, 3.1], "In16": [4.74, 8.88, 8.29], "In17": [4.04, 1.18, 6.01], "In18": [5.61, 6.95, 5.17], "In19": [6.97, 5.19, 2.85], "In20": [2.23, 6.42, 6.03], "In21": [8.05, 1.34, 9.71], "In22": [6.56, 4.03, 5.97], "In23": [4.73, 2.64, 8.94], "In24": [10.04, 5.07, 8.82], "In25": [2.7, 0.05, 8.93], "In26": [10.65, 8.45, 7.77], "In27": [0.81, 7.82, 3.64], "In28": [9.82, 7.12, 0.9], "In29": [0.23, 4.5, 3.02], "O30": [0.6, 2.84, 11.37], "O31": [8.21, 6.08, 9.19], "O32": [2.21, 4.14, 2.46], "O33": [0.51, 6.43, 2.05], "O34": [2.48, 11.25, 4.87], "O35": [0.88, 3.6, 8.49], "O36": [1.32, 8.24, 10.39], "O37": [10.33, 5.34, 10.89], "O38": [8.12, 6.76, 2.06], "O39": [5.58, 7.15, 3.04], "O40": [2.74, 2.77, 5.14], "O41": [0.54, 1.57, 6.31], "O42": [2.83, 6.67, 3.99], "O43": [5.39, 4.55, 9.18], "O44": [3.86, 10.44, 7.25], "O45": [8.47, 1.33, 7.61], "O46": [1.84, 1.09, 2.49], "O47": [6.68, 8.7, 5.5], "O48": [3.15, 2.37, 10.46], "O49": [8.86, 3.96, 2.55], "O50": [7.97, 11.05, 4.67], "O51": [1.2, -0.35, -0.07], "O52": [6.78, 8.56, 8.34], "O53": [3.13, 1.77, 7.86], "O54": [9.65, 8.81, 4.06], "O55": [5.58, 0.54, 4.77], "O56": [8.51, 3.34, 10.25], "O57": [6.19, 5.92, 7.02], "O58": [2.16, 9.14, 2.52], "O59": [5.65, 2.38, 6.96], "O60": [4.06, 10.01, 10.06], "O61": [4.07, 7.58, 6.56], "O62": [4.29, 9.35, 4.07], "O63": [10.51, 2.56, 4.36], "O64": [3.48, 7.29, 1.2], "O65": [7.12, 10.67, 10.28], "O66": [7.86, 2.65, 5.19], "O67": [10.95, 5.73, 5.14], "O68": [5.98, 4.92, 0.96], "O69": [9.68, 0.44, 2.34], "O70": [9.35, 9.18, 1.2], "O71": [4.34, 11.2, 1.99], "O72": [1.4, 8.38, 5.66], "O73": [4.21, 7.08, 9.25], "O74": [0.95, 6.62, 7.83], "O75": [9.0, 7.33, 6.73], "O76": [7.11, 1.85, 1.99], "O77": [5.32, 4.84, 4.45], "O78": [6.61, 8.07, 11.09], "O79": [1.01, 10.21, 8.31], "O80": [9.51, 10.02, 7.08], "O81": [9.87, 11.61, 9.85], "O82": [7.02, 9.69, 2.68], "O83": [9.47, 8.56, 9.65], "O84": [2.6, 5.19, 10.42], "O85": [4.55, 2.83, 2.53], "O86": [6.02, 1.85, 10.33], "O87": [9.13, 4.42, 7.02], "O88": [7.72, 5.6, 4.8], "O89": [3.25, 4.88, 7.04], "Zn90": [2.38, 8.95, 0.52], "Zn91": [7.26, 0.97, 6.08], "Zn92": [7.14, 4.77, 10.0], "Zn93": [3.66, 4.05, 3.83], "Zn94": [3.07, 9.4, 5.75], "Zn95": [8.57, 9.28, 5.63], "Zn96": [1.99, 3.18, 6.99], "Zn97": [5.28, 6.62, 10.97], "Zn98": [5.12, -0.26, 0.12], "Zn99": [5.55, 1.21, 2.92], "Zn100": [2.28, 5.76, 1.36], "Zn101": [5.82, 2.95, 1.01], "Zn102": [2.97, 2.49, 1.53], "Zn103": [9.54, 2.65, 6.36], "Zn104": [2.14, 6.77, 9.43], "Os105": [8.59, 1.82, 3.44]}}, "gap_in_hse06_ev": 2.5, "gap_in_r2scan_ev": 1.34, "levels": [{"charges": "+3/+2", "above_valence_edge_in_hse06_ev": 0.92, "below_conduction_edge_in_hse06_ev": 1.59, "above_valence_edge_in_r2scan_ev": 0.3}, {"charges": "+2/+1", "above_valence_edge_in_hse06_ev": 2.12, "below_conduction_edge_in_hse06_ev": 0.39, "above_valence_edge_in_r2scan_ev": 1.42}, {"charges": "+1/0", "above_valence_edge_in_hse06_ev": null, "below_conduction_edge_in_hse06_ev": null, "notes_on_hse06": ["Here there is no value, as a carrier is spread over the cell at charge 0."]}, {"charges": "0/−1", "above_valence_edge_in_hse06_ev": null, "below_conduction_edge_in_hse06_ev": null, "notes_on_hse06": ["Here there is no value, as a carrier is spread over the cell at charge 0 and −1."]}], "vertical_levels": [{"from_charge": "+3", "to_charge": "+2", "above_valence_edge_in_hse06_ev": 1.98, "below_conduction_edge_in_hse06_ev": 0.52}, {"from_charge": "+2", "to_charge": "+3", "above_valence_edge_in_hse06_ev": -0.16, "below_conduction_edge_in_hse06_ev": 2.66, "notes_on_hse06": ["Here it lies within the valence band."]}, {"from_charge": "+2", "to_charge": "+1", "above_valence_edge_in_hse06_ev": 2.91, "below_conduction_edge_in_hse06_ev": -0.41, "notes_on_hse06": ["Here it lies within the conduction band."]}, {"from_charge": "+1", "to_charge": "+2", "above_valence_edge_in_hse06_ev": 1.23, "below_conduction_edge_in_hse06_ev": 1.27}], "u_by_charge_in_hse06_ev": {"+2": 1.2}, "states_in_hse06": [{"charge": "+3", "unpaired_electrons": 2, "carriers": "on or beside the defect", "lowest_of_the_charges_tried_at_fermi_levels": "below 0.92 eV", "formation_energy_in_r2scan_ev": -0.38, "correction_included_in_hse06_ev": 1.39, "bonds_of_the_added_Os": "O at 1.75, O at 1.80, O at 1.92, O at 1.94, O at 2.02, O at 2.21 Å", "atoms_with_most_spin": [{"atom": "Os105", "spin": 1.28}, {"atom": "O76", "spin": 0.21, "from_the_added_atom_angstrom": 1.8, "bonds": "Os at 1.80, Zn at 2.00 Å"}, {"atom": "O66", "spin": 0.12, "from_the_added_atom_angstrom": 1.9, "bonds": "Os at 1.92, Zn at 2.09, Zn at 2.12, In at 2.12 Å"}, {"atom": "O50", "spin": 0.11, "from_the_added_atom_angstrom": 1.7, "bonds": "Os at 1.75 Å"}], "other_minima": [{"uncorrected_energy_over_this_in_hse06_ev": 0.15, "unpaired_electrons": 0}], "unpaired_electrons_tried_in_either_method": [0, 2, 4], "starts": {"HSE06": 2, "r²SCAN": 16}, "largest_force_ev_per_angstrom": 0.023, "relaxed_positions_of_atoms_that_moved_over_0.15_angstrom": {"Ga10": [5.89, 9.83, 4.34], "In18": [5.31, 6.91, 5.18], "In27": [0.66, 7.92, 3.62], "O42": [3.21, 6.48, 4.18], "O49": [8.96, 3.84, 2.62], "O50": [8.46, 11.53, 4.6], "O54": [9.6, 9.03, 4.08], "O55": [5.77, 0.41, 4.86], "O56": [8.36, 3.22, 10.53], "O61": [3.95, 7.71, 6.64], "O62": [4.14, 9.28, 4.09], "O63": [10.47, 2.49, 4.19], "O69": [9.53, 0.65, 2.2], "O71": [4.4, 11.11, 2.1], "O76": [7.25, 1.98, 2.58], "O82": [7.05, 9.79, 2.84], "O88": [7.83, 5.46, 4.8], "Zn91": [7.14, 1.08, 6.23], "Zn95": [8.47, 9.04, 5.66], "Zn103": [9.55, 2.65, 6.61], "Os105": [8.72, 1.86, 3.6]}}, {"charge": "+2", "unpaired_electrons": 3, "carriers": "on or beside the defect", "lowest_of_the_charges_tried_at_fermi_levels": "above 0.92 eV and below 2.12 eV", "formation_energy_in_r2scan_ev": -0.08, "correction_included_in_hse06_ev": 0.62, "bonds_of_the_added_Os": "O at 1.87, O at 1.87, O at 1.92, O at 2.00, O at 2.06, O at 2.10 Å", "atoms_with_most_spin": [{"atom": "Os105", "spin": 1.99}, {"atom": "O50", "spin": 0.25, "from_the_added_atom_angstrom": 1.9, "bonds": "Os at 1.87, Ga at 2.12, Zn at 2.25 Å"}, {"atom": "O76", "spin": 0.25, "from_the_added_atom_angstrom": 1.9, "bonds": "Os at 1.87, Zn at 1.93, Zn at 2.12 Å"}, {"atom": "O66", "spin": 0.13, "from_the_added_atom_angstrom": 1.9, "bonds": "Os at 1.92, Zn at 2.07, In at 2.11, Zn at 2.13 Å"}], "other_minima": [{"uncorrected_energy_over_this_in_hse06_ev": 0.2, "unpaired_electrons": 1}], "unpaired_electrons_tried_in_either_method": [1, 3], "starts": {"HSE06": 2, "r²SCAN": 11}, "largest_force_ev_per_angstrom": 0.031, "relaxed_positions_of_atoms_that_moved_over_0.15_angstrom": {"Ga8": [8.88, 10.18, 2.85], "Ga10": [5.9, 9.81, 4.33], "In18": [5.3, 6.9, 5.17], "In27": [0.65, 7.92, 3.61], "O42": [3.21, 6.51, 4.18], "O49": [8.96, 3.84, 2.57], "O50": [8.43, 11.48, 4.46], "O54": [9.58, 8.99, 4.07], "O55": [5.74, 0.38, 4.86], "O56": [8.44, 3.25, 10.42], "O61": [3.94, 7.69, 6.64], "O62": [4.14, 9.27, 4.09], "O66": [7.96, 2.69, 5.07], "O69": [9.53, 0.73, 2.1], "O76": [7.15, 1.92, 2.42], "O82": [7.01, 9.78, 2.81], "O88": [7.84, 5.46, 4.78], "Zn95": [8.48, 9.06, 5.66], "Os105": [8.71, 1.95, 3.46]}}, {"charge": "+1", "unpaired_electrons": 2, "carriers": "on or beside the defect", "lowest_of_the_charges_tried_at_fermi_levels": "above 2.12 eV", "formation_energy_in_r2scan_ev": 1.34, "correction_included_in_hse06_ev": 0.18, "bonds_of_the_added_Os": "O at 1.88, O at 1.94, O at 2.02, O at 2.02, O at 2.10, O at 2.17 Å", "atoms_with_most_spin": [{"atom": "Os105", "spin": 1.41}, {"atom": "O76", "spin": 0.22, "from_the_added_atom_angstrom": 1.9, "bonds": "Os at 1.88, Zn at 1.92, Zn at 2.06 Å"}, {"atom": "O50", "spin": 0.13, "from_the_added_atom_angstrom": 1.9, "bonds": "Os at 1.94, Ga at 2.07, Zn at 2.08 Å"}], "other_minima": [{"uncorrected_energy_over_this_in_hse06_ev": 0.63, "unpaired_electrons": 4, "carriers": "some away from the defect"}], "unpaired_electrons_tried_in_either_method": [0, 2, 4], "starts": {"HSE06": 2, "r²SCAN": 12}, "largest_force_ev_per_angstrom": 0.019, "relaxed_positions_of_atoms_that_moved_over_0.15_angstrom": {"Ga8": [8.92, 10.14, 2.88], "Ga10": [5.93, 9.85, 4.32], "O50": [8.43, 11.4, 4.45], "O55": [5.74, 0.41, 4.85], "O56": [8.44, 3.26, 10.41], "O69": [9.54, 0.65, 2.09], "O76": [7.14, 1.92, 2.34], "Zn91": [7.4, 0.94, 5.93], "Zn95": [8.59, 9.1, 5.61], "Os105": [8.69, 1.93, 3.41]}}, {"charge": "0", "unpaired_electrons": 1, "carriers": "some spread over the cell", "bonds_of_the_added_Os": "O at 1.88, O at 1.94, O at 2.02, O at 2.02, O at 2.09, O at 2.18 Å", "atoms_with_most_spin": [{"atom": "Os105", "spin": 1.4}, {"atom": "O76", "spin": 0.22, "from_the_added_atom_angstrom": 1.9, "bonds": "Os at 1.88, Zn at 1.92, Zn at 2.07 Å"}, {"atom": "O50", "spin": 0.13, "from_the_added_atom_angstrom": 1.9, "bonds": "Os at 1.94, Ga at 2.07, Zn at 2.11 Å"}], "other_minima": [{"uncorrected_energy_over_this_in_hse06_ev": 0.01, "unpaired_electrons": 3}], "unpaired_electrons_tried_in_either_method": [1, 3, 5], "starts": {"HSE06": 4, "r²SCAN": 11}, "largest_force_ev_per_angstrom": 0.019, "relaxed_positions_of_atoms_that_moved_over_0.15_angstrom": {"Ga8": [8.92, 10.14, 2.88], "Ga10": [5.94, 9.86, 4.31], "O50": [8.43, 11.4, 4.45], "O55": [5.74, 0.41, 4.84], "O56": [8.45, 3.26, 10.4], "O69": [9.54, 0.66, 2.09], "O76": [7.14, 1.92, 2.34], "Zn91": [7.38, 0.95, 5.95], "Zn95": [8.59, 9.11, 5.62]}}, {"charge": "−1", "unpaired_electrons": 2, "carriers": "some spread over the cell", "bonds_of_the_added_Os": "O at 1.88, O at 1.94, O at 2.01, O at 2.02, O at 2.09, O at 2.17 Å", "atoms_with_most_spin": [{"atom": "Os105", "spin": 1.4}, {"atom": "O76", "spin": 0.23, "from_the_added_atom_angstrom": 1.9, "bonds": "Os at 1.88, Zn at 1.93, Zn at 2.07 Å"}, {"atom": "O50", "spin": 0.13, "from_the_added_atom_angstrom": 1.9, "bonds": "Os at 1.94, Ga at 2.07, Zn at 2.13 Å"}], "unpaired_electrons_tried_in_either_method": [0, 2, 4], "starts": {"HSE06": 2, "r²SCAN": 11}, "largest_force_ev_per_angstrom": 0.024, "relaxed_positions_of_atoms_that_moved_over_0.15_angstrom": {"Ga8": [8.92, 10.15, 2.88], "Ga10": [5.93, 9.86, 4.31], "O50": [8.42, 11.4, 4.45], "O55": [5.74, 0.41, 4.84], "O56": [8.46, 3.27, 10.39], "O69": [9.54, 0.66, 2.09], "O76": [7.14, 1.91, 2.34], "Zn91": [7.36, 0.97, 5.96], "Zn95": [8.59, 9.12, 5.62]}}]}